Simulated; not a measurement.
{"formula": "CaF2", "space_group": "Fm-3m", "property": "the elastic constants, and the bulk, shear and Young's moduli", "method": {"name": "small strains, starting from the crystal as relaxed in OFR2", "program": "VASP 6.6.1", "run_in": "OFR2", "as_run": ["VASP strained the relaxed crystal, in OFR2."], "in_general": "The cell is strained slightly along each independent direction, its atoms are relaxed, and the elastic constants are read from the stresses, in the ground state's own method and magnetic order. The moduli are Hill's means for a dense polycrystal at 0 K. They say how a perfect crystal gives at first, and nothing of when it yields or breaks. Our DFT code, VASP or ABINIT gives the forces and stresses, and our own scripts fit the constants to them. Outside our DFT code they also relax the atoms, and they correct VASP's stress for its cutoff."}, "notes": ["VASP strained the relaxed crystal, in OFR2."], "values": {"bulk_modulus_in_GPa": 91, "shear_modulus_in_GPa": 44, "Young's_modulus_in_GPa": 114}, "structure": {"cell": {"a": 5.405}, "sites": [["Ca", "4a", 0, 0, 0], ["F", "8c", 0.25, 0.25, 0.25]], "relaxed_in": "OFR2", "starting_structure": "a measured one from the Crystallography Open Database"}, "notes_on_the_results": {"notes": ["Elastic constants in GPa (atoms relaxed under strains of about 1%): C₁₁ = 173, C₁₂ = 50.8, C₄₄ = 35.5.", "A polycrystal, by Hill's mean: bulk modulus 91.4 GPa, shear modulus 44.1 GPa, Young's modulus 114 GPa, Poisson's ratio 0.29."]}, "run_times": {"this_calculation": ["The learned potential PET-OMat, finite-difference Hessian to precondition DFT's relaxation, 2 runs (3 atoms): 10 s each on 4 vCPUs (Intel Xeon).", "VASP, OFR2 relaxation in a fixed cell for the elastic constants, 2 runs (3 atoms, 432 k-points, 3 steps): 83 s each on 4 vCPUs (AMD EPYC).", "Together these used 12 vCPU-minutes."]}}